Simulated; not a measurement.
{"formula": "CaAg2V4O12", "space_group": "P4/nbm", "property": "phonon spectrum", "method": {"name": "harmonic phonons by finite displacements in r²SCAN", "program": "The DFT code for the forces and phonopy 4.13 for the interpolation, with our own scripts for the force constants and sums", "known_error": "In our tests of r²SCAN on insulators without moments, the highest optical frequency at Γ, without any longitudinal shift, was typically 1.3% from the measured one (91 crystals) and the entropy at 298 K 1.2% (62), with nine in ten within about 6 and 4%, but one soft polar mode was 30% too low."}, "notes": ["The force constants are from frozen waves at 6 distinct wavevectors, on a superlattice that is at least 9 Å across.", "The LO–TO splitting is from Born charges and ε∞ found by perturbation theory with r²SCAN.", "The optical frequencies at Γ are without the shift of the longitudinal modes.", "On a superlattice under 10 Å across the displacements may be off by 5% or more, since it has few of the long waves on which they rest.", "The sums over the modes are given whether or not the crystal survives to each temperature, and leave out anharmonicity and thermal expansion.", "An instability between the calculated wavevectors could be missed, as could a weak one to a uniform strain.", "The Debye temperature is that of a Debye spectrum with the same mean frequency, and can lie far from the usual one, which rests on the sound waves.", "The dispersion's lines are in the reciprocal axes of the conventional cell, and run from Γ up to the wave that doubles the primitive cell. A point with * is interpolated, which is least sure for the lowest branches, and can make a real mode imaginary. At ζ = 0 the longitudinal modes have their shift for that direction. On a superlattice under 10 Å across, a low mode with * can be off by half or more, as one was in our test of HfVGe. Only the lowest and the highest modes are listed, and … stands for the rest.", "The remaining notes are on the crystal's structure and ground state.", "r²SCAN puts Cu's and Ag's filled d levels too high, so such a compound's gap is typically 0.8 to 1.5 eV too narrow, and can close."], "structure": {"origin_choice": 2, "cell": {"a": 10.337, "c": 4.972}, "sites": [["Ag", "4e", 0, 0, 0], ["Ca", "2a", 0.25, 0.25, 0], ["V", "8l", 0.5267, 0.25, 0.5], ["O", "8m", 0.1299, 0.8701, 0.353], ["O", "16n", 0.0606, 0.1815, 0.2596]], "relaxed_in": "r²SCAN", "starting_structure": "a calculated one from the Materials Project"}, "values": {"has_imaginary_modes": false, "highest_frequency_cm-1": 974, "optical_frequencies_at_gamma_cm-1": [41, 54, 63, 63, 68, 69, 79, 79, 85, 85, 98, 100, 100, 101, 103, 103, 104, 117, 117, 119, 120, 128, 129, 129, 130, 132, 165, 172, 174, 174, 174, 186, 191, 195, 196, 198, 198, 200, 200, 216, 216, 225, 225, 235, 243, 243, 243, 244, 244, 246, 256, 256, 266, 266, 267, 270, 270, 276, 288, 298, 298, 301, 323, 328, 328, 338, 339, 353, 354, 356, 361, 361, 363, 363, 368, 368, 368, 375, 389, 513, 521, 552, 552, 552, 552, 590, 605, 655, 657, 763, 763, 771, 772, 772, 864, 871, 882, 888, 888, 893, 895, 899, 903, 903, 918, 918, 925, 925, 927, 935, 941], "highest_longitudinal_frequency_at_gamma_cm-1": 963, "frequencies_at_zone_boundary_cm-1": {"X": [37, 37, 41, 41, 61, 61, 64, 64, 74, 74, 80, 80, 90, 90, 91, 91, 103, 103, 106, 106, 111, 111, 113, 113, 130, 130, 133, 133, 154, 154, 166, 166, 180, 180, 189, 189, 196, 196, 203, 203, 204, 204, 211, 211, 225, 225, 236, 236, 237, 237, 252, 252, 252, 252, 260, 260, 261, 261, 278, 278, 280, 280, 302, 302, 319, 319, 340, 340, 341, 341, 342, 342, 360, 360, 360, 360, 365, 365, 369, 369, 383, 383, 517, 517, 551, 551, 555, 555, 598, 598, 656, 656, 768, 768, 772, 772, 856, 856, 879, 879, 886, 886, 898, 898, 905, 905, 919, 919, 919, 919, 934, 934, 940, 940], "Z": [43, 58, 58, 64, 66, 66, 69, 72, 77, 77, 92, 92, 98, 101, 103, 106, 106, 110, 114, 114, 114, 117, 119, 127, 138, 138, 141, 144, 144, 145, 148, 172, 172, 185, 190, 190, 190, 195, 205, 206, 206, 217, 217, 220, 220, 223, 234, 235, 235, 236, 242, 242, 244, 244, 252, 254, 256, 256, 268, 274, 274, 278, 278, 282, 322, 329, 329, 329, 350, 350, 351, 357, 357, 357, 363, 363, 366, 374, 376, 376, 379, 380, 508, 518, 549, 549, 552, 552, 596, 610, 655, 656, 749, 749, 752, 752, 769, 816, 872, 889, 894, 899, 899, 902, 902, 903, 918, 918, 924, 924, 926, 934, 953, 974], "M": [44, 44, 53, 53, 56, 56, 58, 58, 72, 72, 81, 81, 88, 88, 99, 99, 103, 103, 106, 106, 113, 113, 116, 116, 123, 123, 143, 143, 148, 148, 159, 159, 180, 180, 183, 183, 197, 197, 204, 204, 204, 204, 209, 209, 213, 213, 238, 238, 250, 250, 254, 254, 266, 266, 266, 266, 267, 267, 274, 274, 279, 279, 291, 291, 323, 323, 324, 324, 344, 344, 353, 353, 354, 354, 359, 359, 361, 361, 371, 371, 385, 385, 517, 517, 545, 545, 557, 557, 606, 606, 656, 656, 734, 734, 800, 800, 843, 843, 883, 883, 886, 886, 900, 900, 908, 908, 912, 912, 918, 918, 934, 934, 940, 940], "A": [50, 50, 60, 60, 70, 70, 70, 70, 72, 72, 87, 87, 96, 96, 103, 103, 103, 103, 114, 114, 128, 128, 135, 135, 138, 138, 146, 146, 157, 157, 160, 160, 179, 179, 188, 188, 192, 192, 192, 192, 195, 195, 211, 211, 218, 218, 230, 230, 230, 230, 242, 242, 250, 250, 267, 267, 269, 269, 271, 271, 276, 276, 279, 279, 313, 313, 339, 339, 342, 342, 360, 360, 361, 361, 366, 366, 366, 366, 371, 371, 379, 379, 511, 511, 545, 545, 555, 555, 606, 606, 655, 655, 734, 734, 772, 772, 789, 789, 885, 885, 885, 885, 907, 907, 910, 910, 915, 915, 917, 917, 934, 934, 964, 964], "R": [50, 50, 62, 62, 65, 65, 73, 73, 75, 75, 96, 96, 96, 96, 103, 103, 109, 109, 111, 111, 120, 120, 126, 126, 135, 135, 139, 139, 150, 150, 165, 165, 182, 182, 188, 188, 197, 197, 204, 204, 207, 207, 208, 208, 226, 226, 228, 228, 236, 236, 237, 237, 246, 246, 249, 249, 261, 261, 263, 263, 279, 279, 286, 286, 328, 328, 336, 336, 352, 352, 353, 353, 356, 356, 366, 366, 367, 367, 370, 370, 379, 379, 512, 512, 550, 550, 551, 551, 603, 603, 655, 655, 749, 749, 751, 751, 797, 797, 882, 882, 891, 891, 901, 901, 908, 908, 917, 917, 922, 922, 932, 932, 965, 965]}, "dispersion_cm-1": {"(ζ, 0, 0)": {"ζ = 0": [0, 0, 0, 41, 54, 63, 63, 68, 69, 79, 80, 85, 85, 98, 100, 100, 101, 103, "…", 925, 925, 927, 935, 940, 941], "ζ = 1/4*": [20, 20, 38, 45, 54, 63, 63, 66, 66, 74, 80, 83, 92, 92, 95, "…", 923, 929, 937, 938, 942], "ζ = 1/2": [37, 37, 41, 41, 61, 61, 64, 64, 74, 74, 80, 80, 90, 90, 91, 91, 103, 103, 106, 106, 111, 111, 113, 113, 130, 130, 133, 133, 154, 154, "…", 905, 905, 919, 919, 919, 919, 934, 934, 940, 940]}, "(ζ, ζ, 0)": {"ζ = 0": [0, 0, 0, 41, 54, 63, 63, 68, 69, 79, 80, 85, 85, 98, 100, 100, 101, 103, "…", 925, 925, 927, 935, 940, 941], "ζ = 1/4*": [25, 29, 48, 53, 54, 60, 62, 62, 69, 75, 79, 81, 90, 91, 93, "…", 923, 931, 937, 938, 941], "ζ = 1/2": [44, 44, 53, 53, 56, 56, 58, 58, 72, 72, 81, 81, 88, 88, 99, 99, 103, 103, 106, 106, 113, 113, 116, 116, 123, 123, 143, 143, 148, 148, "…", 908, 908, 912, 912, 918, 918, 935, 935, 940, 940]}, "(0, 0, ζ)": {"ζ = 0": [0, 0, 0, 41, 54, 63, 63, 68, 69, 79, 79, 85, 85, 99, 100, 100, 101, 103, 103, 104, 117, 117, "…", 925, 925, 927, 935, 941, 963], "ζ = 1/4*": [40, 40, 54, 57, 65, 65, 71, 75, 76, 77, 77, 86, 87, 92, 92, 95, 95, 105, 112, 117, "…", 928, 928, 932, 935, 941, 970], "ζ = 1/2": [43, 58, 58, 64, 66, 66, 69, 72, 77, 77, 92, 92, 98, 101, 103, 106, 106, 110, 114, 114, 115, "…", 924, 924, 926, 934, 953, 974]}}, "density_of_states": {"bin_width_cm-1": 50, "percent_of_modes": [2, 12, 12, 9, 12, 10, 5, 10, 0, 0, 3, 3, 1, 2, 1, 3, 1, 5, 8, 1]}, "mean_frequency_cm-1": 369, "mean_frequency_by_element_cm-1": {"Ag": 87, "Ca": 195, "V": 395, "O": 422}, "debye_temperature_of_the_mean_frequency_K": 709, "widest_gap_cm-1": 119, "branch_groups": [{"branches": 82, "range_cm-1": [0, 389], "kinetic_energy_percent": {"O": 60, "V": 18, "Ag": 15}}, {"branches": 2, "range_cm-1": [508, 521], "kinetic_energy_percent": {"O": 72, "V": 28}}, {"branches": 4, "range_cm-1": [545, 558], "kinetic_energy_percent": {"O": 58, "V": 42}}, {"branches": 2, "range_cm-1": [590, 613], "kinetic_energy_percent": {"V": 55, "O": 44}}, {"branches": 2, "range_cm-1": [655, 657], "kinetic_energy_percent": {"O": 80, "V": 20}}, {"branches": 6, "range_cm-1": [734, 864], "kinetic_energy_percent": {"O": 76, "V": 24}}, {"branches": 16, "range_cm-1": [871, 974], "kinetic_energy_percent": {"O": 76, "V": 24}}], "zero_point_energy_meV_per_atom": 68.7, "vibrational_free_energy_meV_per_atom": {"50 K": 68, "100 K": 66, "200 K": 54, "298 K": 35, "600 K": -60, "1000 K": -240}, "vibrational_entropy_J_per_K_mol_atoms": {"50 K": 2.2, "100 K": 6.8, "200 K": 15.5, "298 K": 22.4, "600 K": 37.1, "1000 K": 49.1}, "isochoric_heat_capacity_J_per_K_mol_atoms": {"50 K": 4.2, "100 K": 9.5, "200 K": 15.6, "298 K": 18.8, "600 K": 22.7, "1000 K": 24.1}, "isochoric_specific_heat_at_298_K_J_per_g_K": 0.547, "mean_on_site_force_constant_N_per_m": {"Ag": 61, "Ca": 100, "V": 739, "O": 241}, "rms_displacement_along_one_axis_at_298_K_Å": {"Ag": 0.119, "Ca": 0.093, "V": 0.088, "O": 0.113}, "rms_displacement_along_one_axis_at_0_K_Å": {"Ag": 0.046, "Ca": 0.05, "V": 0.041, "O": 0.064}, "rms_displacement_by_axis_at_298_K_Å": {"Ag": {"c": 0.108, "perpendicular to c": 0.124}, "Ca": {"c": 0.096, "perpendicular to c": 0.092}, "V": {"c": 0.089, "perpendicular to c": 0.087}, "O": {"c": 0.112, "perpendicular to c": 0.114}}}, "ground_state": {"method": "r²SCAN", "program": "dft", "energy_above_hull_meV_per_atom": 0, "magnetic_order": "none"}, "notes_on_the_results": {"notes": ["The zone's boundary is listed only where a wave doubles the cell. The softest mode there has 34% of its kinetic energy on Ag, 32% on O and 28% on V."]}, "run_times": {"this_property": ["r²SCAN single point, 76 runs: from 21 s (38 atoms, 64 k-points) to 4.4 min (76 atoms, 32 k-points) on 16 vCPUs (AMD EPYC), summing to 2.4 h.", "r²SCAN DFPT permittivity and Born charges with their ground state (38 atoms, 32 k-points, further k-points of its own for the field's response): 50 s on 16 vCPUs (AMD EPYC).", "phonopy, phonon spectrum and thermal properties from given force constants (38 atoms): 10 s on 4 vCPUs (Intel Xeon).", "phonopy, phonon density of states from given force constants (38 atoms): 2 s on 4 vCPUs (Intel Xeon).", "phonopy, phonon dispersion from given force constants (38 atoms): 3 s on 4 vCPUs (Intel Xeon).", "Together these used 39 vCPU-hours."]}}